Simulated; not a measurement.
{"formula": "YAu8In2", "space_group": "C2/m", "property": "orbital make-up of the electronic states", "method": {"name": "r²SCAN, with Löwdin's projections of the states", "program": "our DFT code", "known_error": "In our tests on 61 crystals, our DFT code and VASP agreed within 0.05 eV on a centre and 1 point on a share nine times in ten, but another choice of orbitals often changes a share by 10 to 60% of itself, and typically moves a centre by 0.1 eV, or by 0.3 for an early metal's d and 0.7 for a metal's p."}, "notes": ["Our DFT code projects the states on free atoms' orbitals, made orthogonal by Löwdin's method, and our own script averages over energy, so counts and shares are approximate.", "A shell's centre is the mean energy of the middle 80% of its filled states, over all its element's atoms, and its marks are the means around their 10% and 90% points. Its count includes its share of the bonds, so a formally empty shell has one too.", "Energies are from the Fermi level, and states are counted down to −12 eV, or −17 for Y 4d, In 5s and In 5p. A shell may have gaps between its marks, so its centre is a mean and needn't be a level. Weight in a distant band can pull a mark far out, and the centre too.", "Densities of states are of both spins, and are converged to about 5%, except beside narrow peaks and in dips. Those at the Fermi level are averaged over about 0.1 eV, so beside a steep edge they take in its tail.", "The rest of the states lies in shells that aren't named, such as most elements' outer s, or in no orbital, as between the atoms. Most metals' empty p shells aren't projected on, so their neighbours' counts and shares take in part of that weight.", "The d shell of Y is wide enough to take in part of the neighbours' states, so its weight in the filled states and at the Fermi level can be too high.", "These states are calculated without spin–orbit coupling, which would split Au 5d and In 5p."], "structure": {"cell": {"a": 15.255, "b": 4.214, "c": 6.747, "beta": 104.65}, "sites": [["Y", "2a", 0, 0, 0], ["Au", "4i", 0.098, 0, 0.4588], ["Au", "4i", 0.1795, 0, 0.9095], ["Au", "4i", 0.3617, 0, 0.8086], ["Au", "4i", 0.4593, 0, 0.2796], ["In", "4i", 0.2765, 0, 0.3397]], "relaxed_in": "r²SCAN", "starting_structure": "a calculated one from the Alexandria database"}, "values": {"filled_shells": {"Y 4d": {"electrons_per_atom": 2.2, "centre_eV": -3.58, "lower_mark_eV": -6.6, "upper_mark_eV": -0.5}, "Au 5d": {"electrons_per_atom": 9.7, "centre_eV": -4.86, "lower_mark_eV": -6.4, "upper_mark_eV": -3.2}, "In 5s": {"electrons_per_atom": 1.3, "centre_eV": -6.17, "lower_mark_eV": -9.5, "upper_mark_eV": -1.1}, "In 5p": {"electrons_per_atom": 2.4, "centre_eV": -4.37, "lower_mark_eV": -7.9, "upper_mark_eV": -0.8}}, "states_at_the_fermi_level_per_eV_per_atom": 0.29, "mean_states_per_eV_per_atom_in_ranges_from_the_fermi_level": {"−1.5 to 0 eV": 0.29, "−0.3 to 0 eV": 0.26, "0 to 0.3 eV": 0.38, "0 to 1.5 eV": 0.37}, "shares_at_the_fermi_level_percent": {"Au 5d": 18, "In 5p": 18, "Y 4d": 15, "In 5s": 9, "the rest": 39}, "states_at_the_fermi_level_per_eV_per_atom_of_its_element": {"Y 4d": 0.47, "Au 5d": 0.072, "In 5s": 0.15, "In 5p": 0.29}}, "ground_state": {"method": "r²SCAN", "program": "our DFT code", "energy_above_hull_meV_per_atom": 57, "magnetic_order": "none"}, "notes_on_the_results": {"notes": ["Within 1.5 eV of the Fermi level the density of states, per eV and atom and averaged over about 0.1 eV, is highest (0.45) at +0.40 eV. Within 1.5 eV of the Fermi level it is lowest (0.26) at −0.10 eV."]}, "run_times": {"this_property": ["Our DFT code, r²SCAN single point with density of states (11 atoms, 486 k-points, 2,560-point k-mesh for the density of states): 2.0 min on 16 vCPUs (Intel Xeon)."]}}